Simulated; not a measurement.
{"formula": "K2NiO2", "space_group": "I4/mmm", "property": "electronic permittivity and Born charges", "method": {"name": "HSE06 perturbation theory, with the ions held, on the structure from r²SCAN+U (U = 2.4 eV on Ni), in its magnetic order and averaged over that order's domains", "program": "dft", "known_error": "In our tests of HSE06 on 15 magnetic insulators, beside four in which it gave no value or didn't finish, the electronic permittivity was typically 6% from the measured one, and no crystal's mean error was much over 10%, except in two compounds of Eu, whose values were 20 and 51% too high."}, "notes": ["The indices and the reflectance, at normal incidence, hold well below the gap and above the vibrations, and the polarisability is by Clausius and Mossotti's relation. A single permittivity is a mean over directions, and the single index and the reflectance follow from the mean electronic permittivity. The principal indices are listed lowest first, and the birefringence is their spread.", "Tensors have x along a and y in the plane of a and b, and a Born tensor is that of the atom at its site's listed position, with a row for each direction of the field.", "The structure's stability wasn't tested in HSE06.", "The remaining notes are on the crystal's structure and ground state.", "In our tests on oxides, the gap in r²SCAN with a U missed measured ones by 0.5 eV on average, and was about as often too wide as too narrow.", "r²SCAN+U can choose the wrong magnetic order, or give one to a crystal that really has none."], "caution": "The crystal's structure or ground state is in some doubt; see the notes after the results.", "values": {"electronic_permittivity": 2.78, "refractive_index": 1.67, "principal_refractive_indices": [1.606, 1.606, 1.784], "birefringence": 0.179, "reflectance_below_the_gap": 0.063, "electronic_polarisability_Å3_per_formula_unit": 8.75, "electronic_permittivity_tensor": [[2.58, 0, 0], [0, 2.58, 0], [0, 0, 3.18]], "born_charges_e": [{"site": "K", "mean": 1.19, "tensor": [[1.18, 0, 0], [0, 1.18, 0], [0, 0, 1.22]]}, {"site": "Ni", "mean": 0.75, "tensor": [[-0.12, 0, 0], [0, -0.12, 0], [0, 0, 2.47]]}, {"site": "O", "mean": -1.56, "tensor": [[-1.12, 0, 0], [0, -1.12, 0], [0, 0, -2.46]]}]}, "structure": {"cell": {"a": 3.913, "c": 12.846}, "sites": [["K", "4e", 0, 0, 0.3431], ["Ni", "2a", 0, 0, 0], ["O", "4e", 0, 0, 0.1321]], "relaxed_in": "r²SCAN+U (U = 2.4 eV on Ni)", "starting_structure": "a measured one from the Crystallography Open Database"}, "ground_state": {"method": "r²SCAN+U", "program": "dft", "energy_above_hull_meV_per_atom": 0, "magnetic_order": "antiferromagnetic"}, "notes_on_the_results": {"notes": ["The remaining notes are on the crystal's structure and ground state.", "The lowest calculated mixture of competing phases rests on the fitted energy of Ni, with which that metal's compounds are usually off by 0.1 eV for each of its atoms, and seldom by over 0.3. Alloys and other metal-rich compounds of Ni are left out in r²SCAN+U, and one of them might lower the mixture."]}, "run_times": {"this_property": ["HSE06 single point (10 atoms, 36 k-points, spin-polarised): 18 s on 16 vCPUs (AMD EPYC).", "HSE06 DFPT permittivity and Born charges with their ground state (10 atoms, 36 k-points, further k-points of its own for the field's response, spin-polarised): 96 s on 32 vCPUs (AMD EPYC).", "Together these used 56 vCPU-minutes."]}}